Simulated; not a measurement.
{"formula": "YAlO3", "space_group": "P6_3/mmc", "property": "relaxed structure and ground state", "method": {"name": "r²SCAN+rVV10", "program": "dft", "in_general": "The crystal is relaxed with density functional theory in a plane-wave PAW code, using r²SCAN+rVV10, with spin. That is r²SCAN, a meta-GGA functional, with the nonlocal rVV10 term for dispersion forces. DFT starts from a learned potential's guess (PET-MAD or PET-OMat) where that lies near the starting structure, and from the starting structure too where the guess goes far. A few collinear magnetic orders are tried wherever a moment survives, and the relaxation keeps the starting symmetry unless such an order lowers it. All this is at 0 K, for perfectly ordered crystals, without zero-point energy, spin–orbit coupling or a Hubbard U.", "caveats": ["This hexagonal YAlO₃ follows an early report. A later study finds that compound to hold carbonate."]}, "values": {"volume_Å3_per_atom": 11.68, "density_g_per_cm3": 4.66, "formation_energy_eV_per_atom": -3.581, "cohesive_energy_eV_per_atom": 6.91, "band_gap_eV": 4.34, "least_direct_gap_eV": 4.68, "magnetic_order": "none"}, "structure": {"cell": {"a": 3.448, "c": 11.35}, "sites": [["Y", "2a", 0, 0, 0], ["Al", "2c", "1/3", "2/3", 0.25], ["O", "2b", 0, 0, 0.25], ["O", "4f", "1/3", "2/3", 0.0916]], "relaxed_in": "r²SCAN+rVV10", "starting_structure": "a calculated one from the Materials Project", "before_relaxation": {"space_group": "P6_3/mmc", "cell": {"a": 3.489, "c": 11.484}, "sites": [["Y", "2a", 0, 0, 0], ["Al", "2c", "1/3", "2/3", 0.25], ["O", "2b", 0, 0, 0.25], ["O", "4f", "1/3", "2/3", 0.0917]]}}, "notes_on_the_results": {"notes": ["Relaxed YAlO₃: space group P6_3/mmc, 10 atoms in the primitive cell, 11.68 Å³ per atom, 4.66 g/cm³", "Neighbours: Y has 8 O (6 at 2.25 and 2 at 2.84 Å). Al has 5 O (2 at 1.80 and 3 at 1.99 Å) [AlO₅ trigonal bipyramid]. O1 has 3 Al at 1.99 Å and 2 Y at 2.84 Å. O2 has 1 Al at 1.80 Å and 3 Y at 2.25 Å. The shortest Y–Y distance is 3.45 Å, Al–Al 3.45 Å and Y–Al 3.47 Å.", "Formation energy: −3.581 eV per atom, from hcp Y (space group P6_3/mmc, ferromagnetic in r²SCAN+rVV10, unlike the real metal; the moments lower it by about 40 meV per atom), fcc Al (space group Fm-3m) and O₂ molecules.", "Magnetism: no moments survive from a start with parallel spins.", "Band gap (r²SCAN+rVV10): 4.34 eV, indirect, from K to Γ. The least direct gap is 4.68 eV, at Γ."]}, "run_times": {"this_calculation": ["The learned potential PET-MAD, first guess at the structure, which DFT may not use (10 atoms): 9 s on 4 vCPUs (Intel Xeon).", "r²SCAN+rVV10 single point, 2 runs (10 atoms): 7 s (98 k-points, spin-polarised) and 10 s (484 k-points) on 4 vCPUs.", "r²SCAN+rVV10 relaxation (10 atoms, 98 k-points, 6 steps): 7 s on 4 vCPUs (AMD EPYC).", "r²SCAN+rVV10 single point with band energies, 2 runs (10 atoms, 98 k-points): 7 s (bands at 58 k-points) and 7 s (bands at 6 k-points) on 4 vCPUs.", "Together these used 3.1 vCPU-minutes."]}}